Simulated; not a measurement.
{"formula": "Mg2Ge", "space_group": "Fm-3m", "property": "point defect", "of": {"defect": "Ga on Ge's site"}, "method": {"name": "DD-RSH-CAM supercell at one k-point, with the atoms held where r²SCAN left them after a search in PBEsol, and corrected for its size", "program": "VASP 6.6.1, with our DFT code for the band gap and the permittivities, and pydefect 0.10.1 for the correction", "known_error": "Four deep acceptors' levels were 0.4 to 1.2 eV deeper than measured."}, "notes": ["Charges from +3 to −1 were calculated, in a supercell of 48 atoms whose images lie 11.0 Å apart. There, at one mean-value k-point, away from Γ, VASP relaxed twelve defect structures with PBEsol, and then, with r²SCAN, the best at each charge that the defect held. A relaxation stops, often at its first step in the second functional, once it is predicted to gain under 4 meV more in the first or 8 meV in the second, and that gain is counted. One that runs out of steps may have up to 50 meV left. The size correction (after Kumagai and Oba) uses a static permittivity of 19.6.", "Only the nearest neighbours are listed, so longer bonds may be left out.", "A shallow level's depth isn't the hybrid's own, since the model takes its mass and permittivity from the study in r²SCAN."], "caution": "The crystal's structure or ground state is in some doubt; see the notes after the results.", "values": {"host_band_gap_eV": 0.49, "stable_charges": [0, -1], "transition_levels": [{"charges": "0/-1", "above_valence_band_eV": 0.02, "below_conduction_band_eV": 0.46, "kind": "shallow acceptor"}]}, "structure": {"cell": {"a": 6.367}, "sites": [["Mg", "8c", 0.25, 0.25, 0.25], ["Ge", "4a", 0, 0, 0]], "relaxed_in": "r²SCAN", "starting_structure": "a measured one from the Crystallography Open Database"}, "ground_state": {"method": "r²SCAN", "program": "our DFT code", "energy_above_hull_meV_per_atom": 0, "magnetic_order": "none"}, "notes_on_the_results": {"notes": ["VASP then ran DD-RSH-CAM on three of the defect's structures and on the perfect cell, with the atoms held. Those are the states that were stable in r²SCAN or might become so, and the hybrid hasn't tested any other charge. The valence-band top is the perfect cell's highest level, moved by r²SCAN's step from its k-point to the true top, and the gap of 0.5 eV is DD-RSH-CAM's by our DFT code. DD-RSH-CAM's share of exact exchange falls from 100% at short range to 8% at long range, which is the inverse of the crystal's electronic permittivity, and is half way between at 0.4 Å.", "As the Fermi level rises through the gap, the defect's charge goes from 0 to −1. (0/−1) is shallow: no deeper state of its hole was found, and a hydrogen-like model with a calculated band mass of 0.61 free-electron masses binds it by roughly 0.022 eV. No positive state was found to be stable in the gap (though the crossing (+1/−1) lies only 0.07 eV inside the valence band).", "Counting from the valence-band top, the study from r²SCAN's energies, in HSE06's gap of 0.5 eV, has (0/−1) shallow, about 0.022 eV from the valence-band top by a hydrogen-like model.", "At a charge of −1, it has 8 Mg at 2.72 Å, where Ge had 8 Mg at 2.76 Å.", "The remaining notes are on the crystal's structure and ground state.", "In r²SCAN, a gap as narrow as this crystal's is often half the real one, or less."]}, "run_times": {"this_property": ["Our DFT code, r²SCAN DFPT permittivity and Born charges with their ground state (3 atoms, 6×6×6 k-mesh, 9×9×9 k-mesh for the density and further k-points of its own for the field's response): 18 s on 4 vCPUs (AMD EPYC).", "Our DFT code, RPA@r²SCAN dielectric matrix at one q-point with its ground state (3 atoms, 2×2×2 k-mesh, 579 empty bands, 150 eV screening cutoff): 4 s on 4 vCPUs (Intel Xeon).", "Our DFT code, DD-RSH-CAM single point (3 atoms, 6×6×6 k-mesh): 9 s on 16 vCPUs (AMD EPYC).", "Our DFT code, DD-RSH-CAM's screened stand-in single point with band energies (3 atoms, 6×6×6 k-mesh, bands at 1 k-point): 12 s on 16 vCPUs (AMD EPYC).", "Our DFT code, r²SCAN single point (3 atoms, 5×5×5 k-mesh): 3 s on 4 vCPUs (Intel Xeon).", "Our DFT code, HSE06 single point with band energies (3 atoms, 6×6×6 k-mesh, bands at 1 k-point): 9 s on 16 vCPUs (Intel Xeon).", "Our DFT code, r²SCAN single point with band energies (3 atoms, 7×7×7 k-mesh, bands at 4 k-points): 4 s on 4 vCPUs (Intel Xeon).", "Our DFT code, r²SCAN DFPT Γ-point phonons, permittivity and Born charges with their ground state (3 atoms, 6×6×6 k-mesh, 9×9×9 k-mesh for the density and further k-points of its own for the field's response): 27 s on 4 vCPUs (Intel Xeon).", "pydefect, finite-size charge corrections, 16 runs: 1 to 3 s each on 4 vCPUs, summing to 29 s.", "Its runs, timed or not, include those on the perfect crystal, and the semilocal search for the defect's structures."]}}